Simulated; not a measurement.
{"material": "amorphous Si₆₄H₂₄C₁₂ at 2.079 g/cm³", "family": "covalent amorphous films", "design": {"base": "Si", "second": "H", "second_percent": 24, "third": "C", "third_percent": 12, "fourth": null, "fourth_percent": 0, "packing": 92}, "nominal_atomic_percent": {"C": 12.0, "H": 24.0, "Si": 64.0}, "method": "One cell of this glass, which learned potentials quenched from the melt and DFT then relaxed. One cell's values scatter about the glass's. Springs hindered gas molecules from forming while it was hot, and where there is Si they also hinder any O from bonding to C or H. The density is an input. So fast a quench leaves far more dangling bonds than a real film has, and the composition may really crystallise or unmix. VASP then calculated the cells in r²SCAN+rVV10 at one k-point, without spin. A cell counts as relaxed if no force is over 0.15 eV/Å. A learned potential proposes how the ions follow a strain or a field, and directions in which it slides are pinned. That can leave one cell's modulus a fifth too high. The moduli are Voigt's averages, an upper bound. Neighbours are counted within 0.4 Å of the sum of their covalent radii but not across four-membered rings, and their means are over the atoms other than hydrogen. The mean bond length averages each kind of bond's median, and leaves out bonds to hydrogen. The formation energy is from the elements' crystals and molecules, whose runs had their own cutoff and k-meshes, with no correction. The electrons' responses are plain r²SCAN's. The spectrum is of independent electrons on a finer mesh, with the empty bands raised by HSE06's shift. The index is at 633 nm, from ε∞ in a finite field, with that spectrum's dispersion. A defect's absorption can pull a cell's index below √ε∞.", "check_against_measurements": {"summary": "Against measurements on deposited films, at their measured densities, this method's mean error, and its root-mean-square error in a change, were: Young's modulus 15% high and 31% (9 cases, and 4 with no value); index 31% high and 76% (10 cases, and 7 with no value); dielectric constant κ 4% low and 23% (13 cases, and 1 with no value). Over amorphous materials of all sorts, they were 1% high and 2% for 50 bond lengths, and 1% high and 13% for 53 coordination numbers. The index did no better than predicting no change. No formation energy or thermal conductivity was compared.", "properties": {"Young's modulus": {"bar": "missed, with an error in a change of 31%, against a bar of 22% and 143% for predicting no change", "least_change_taken_as_resolved": "37%"}, "dielectric constant κ": {"bar": "missed, with an error in a change of 23%, against a bar of 15% and 40% for predicting no change", "least_change_taken_as_resolved": "27%"}, "mean bond length": {"bar": "missed, with an error in a change of 2.7% among films, against a bar of 2% and 22% for predicting no change", "least_change_taken_as_resolved": "4%"}, "mean coordination number": {"bar": "missed, with an error in a change of 13% (15% among films), against a bar of 10% and 69% for predicting no change", "least_change_taken_as_resolved": "17%"}}, "failed": {"refractive index": "an error in a change of 76%, against a bar of 3.5% and 18% for predicting no change"}}, "caution": "Some of these results are doubtful; see the notes after them.", "atoms_in_the_cell": {"C": 14, "H": 28, "Si": 75}, "density_g_per_cm3": 2.079, "youngs_modulus_gpa": 88.125, "mean_coordination": 3.933, "mean_bond_length_angstrom": 2.257, "formation_energy_ev_per_atom": 0.215, "pressure_gpa": 0.353, "bulk_modulus_gpa": 56.115, "shear_modulus_gpa": 35.584, "hse06_gap_between_levels_at_gamma_ev": 0.535, "failures": ["It gave no response to a field. Its ε∞ was very uneven or far too large, as a level in the gap can make it, and is left out."], "structure_from_the_learned_potential": {"cubic_cell_side_angstrom": 12.252, "positions_angstrom": {"C": [[7.512, 2.349, 4.425], [4.922, 3.974, 3.863], [0.542, 1.914, 5.595], [9.019, 6.448, 6.475], [11.598, 4.579, 7.073], [11.831, 7.189, 5.247], [6.156, 4.71, 1.706], [11.233, 7.024, 3.923], [10.417, 3.251, 4.785], [8.999, 7.86, 5.862], [7.439, 5.082, 2.481], [9.866, 3.975, 3.806], [5.37, 3.592, 2.453], [5.662, 10.408, 4.462]], "H": [[8.678, 5.682, 5.768], [5.492, 5.59, 1.654], [2.713, 4.426, 5.758], [11.976, 1.215, 5.782], [6.517, 1.95, 4.252], [10.419, 9.901, 6.091], [3.019, 0.851, 5.827], [9.888, 2.378, 5.173], [4.356, 3.157, 4.318], [6.043, 11.634, 1.728], [2.661, 10.804, 4.606], [8.186, 1.491, 4.492], [2.274, 6.174, 4.096], [4.266, 4.846, 3.835], [6.045, 9.734, 3.683], [4.688, 10.776, 4.156], [8.528, 10.488, 5.877], [6.006, 2.702, 2.487], [6.671, 6.12, 5.066], [8.358, 2.687, 1.845], [4.98, 0.462, 6.207], [0.84, 1.735, 4.554], [5.744, 4.2, 4.541], [9.963, 8.324, 6.124], [6.358, 11.251, 4.49], [7.511, 2.838, 5.401], [2.473, 0.405, 3.063], [0.572, 4.48, 4.609]], "Si": [[1.361, 0.266, 8.56], [9.322, 9.815, 2.934], [6.452, 4.366, 12.066], [5.608, 6.131, 8.479], [10.566, 3.355, 8.154], [8.902, 6.116, 1.712], [0.838, 8.584, 5.624], [10.493, 2.922, 11.596], [8.695, 4.346, 11.273], [4.658, 11.648, 0.882], [11.747, 2.217, 1.155], [10.748, 5.393, 2.991], [10.523, 10.006, 9.246], [4.585, 11.424, 9.253], [8.207, 9.509, 8.886], [9.627, 6.46, 11.743], [1.174, 0.846, 0.198], [9.87, 1.052, 8.219], [5.919, 7.967, 2.544], [2.442, 10.487, 9.059], [9.417, 1.09, 10.646], [9.473, 11.938, 0.328], [8.237, 3.474, 3.103], [9.494, 8.583, 0.864], [3.654, 8.402, 2.465], [10.923, 6.341, 6.693], [8.483, 4.06, 8.938], [4.641, 8.179, 7.698], [7.184, 1.046, 10.11], [0.462, 9.972, 2.362], [7.147, 8.811, 0.785], [12.078, 3.368, 9.916], [3.873, 2.976, 1.489], [11.874, 6.47, 0.246], [2.249, 8.539, 7.649], [12.244, 7.645, 2.354], [5.849, 9.486, 9.417], [1.002, 7.026, 8.936], [1.447, 7.23, 11.155], [6.691, 2.666, 8.462], [9.226, 7.729, 3.994], [11.691, 10.58, 5.83], [0.112, 4.473, 1.482], [2.172, 9.576, 3.901], [2.043, 9.533, 11.232], [5.579, 8.411, 11.439], [4.844, 2.686, 11.656], [7.978, 9.273, 6.55], [3.053, 5.541, 11.403], [9.025, 7.442, 9.688], [3.888, 9.485, 0.39], [2.428, 4.78, 1.294], [11.112, 11.195, 3.548], [11.092, 7.759, 8.602], [0.834, 4.781, 8.264], [4.677, 3.937, 8.31], [5.221, 0.441, 11.126], [1.545, 1.835, 10.307], [7.729, 10.904, 1.547], [2.725, 3.755, 7.099], [12.044, 3.628, 5.535], [3.291, 3.501, 10.201], [2.987, 0.835, 1.728], [2.025, 1.553, 6.677], [7.197, 6.496, 3.72], [5.603, 11.792, 7.196], [11.515, 11.709, 7.926], [8.012, 6.119, 8.092], [10.279, 0.784, 2.28], [5.313, 6.154, 10.897], [10.648, 10.147, 11.631], [2.187, 6.626, 2.675], [0.504, 10.79, 0.168], [5.739, 9.671, 6.2], [7.563, 0.594, 7.843]]}}, "structure_relaxed_by_dft": {"cubic_cell_side_angstrom": 12.252, "positions_angstrom": {"C": [[7.474, 2.568, 4.465], [4.936, 4.124, 3.846], [0.501, 1.872, 5.587], [9.019, 6.411, 6.475], [11.596, 4.527, 7.045], [11.849, 7.144, 5.255], [6.164, 4.794, 1.659], [11.221, 7.041, 3.912], [10.407, 3.26, 4.714], [9.012, 7.857, 5.934], [7.469, 5.233, 2.404], [9.879, 4.035, 3.751], [5.394, 3.683, 2.453], [5.685, 10.369, 4.481]], "H": [[8.673, 5.681, 5.727], [5.474, 5.658, 1.592], [2.633, 4.362, 5.766], [11.917, 1.198, 5.808], [6.459, 2.198, 4.341], [10.401, 9.913, 6.042], [2.99, 0.791, 5.831], [9.852, 2.394, 5.088], [4.367, 3.327, 4.34], [5.788, 11.711, 1.846], [2.667, 10.8, 4.641], [8.123, 1.686, 4.53], [2.278, 6.176, 4.128], [4.274, 4.992, 3.774], [6.121, 9.72, 3.693], [4.713, 10.724, 4.137], [8.505, 10.504, 5.988], [6.046, 2.804, 2.519], [6.693, 6.179, 5.035], [8.299, 2.773, 1.829], [4.921, 0.416, 6.184], [0.788, 1.649, 4.546], [5.755, 4.39, 4.515], [9.959, 8.325, 6.281], [6.383, 11.219, 4.527], [7.536, 3.09, 5.427], [2.427, 0.405, 3.054], [0.574, 4.436, 4.551]], "Si": [[1.362, 0.237, 8.577], [9.388, 9.875, 3.058], [6.472, 4.353, 12.04], [5.614, 6.094, 8.472], [10.556, 3.262, 8.114], [8.995, 6.198, 1.579], [0.831, 8.551, 5.623], [10.482, 2.843, 11.577], [8.693, 4.244, 11.196], [4.605, 11.644, 0.887], [11.682, 2.183, 1.179], [10.798, 5.427, 2.949], [10.544, 9.933, 9.253], [4.592, 11.424, 9.26], [8.215, 9.466, 8.944], [9.695, 6.289, 11.611], [1.111, 0.848, 0.203], [9.884, 0.97, 8.161], [5.924, 8.031, 2.591], [2.459, 10.46, 9.05], [9.446, 1.006, 10.587], [9.577, 11.894, 0.277], [8.224, 3.6, 3.071], [9.456, 8.614, 1.01], [3.626, 8.408, 2.48], [10.929, 6.29, 6.679], [8.466, 3.971, 8.88], [4.634, 8.149, 7.704], [7.196, 0.973, 10.104], [0.478, 9.945, 2.368], [7.115, 8.886, 0.814], [12.054, 3.313, 9.9], [3.894, 2.985, 1.51], [11.906, 6.444, 0.2], [2.251, 8.518, 7.644], [0.019, 7.63, 2.336], [5.853, 9.476, 9.437], [0.999, 7.002, 8.934], [1.47, 7.226, 11.147], [6.668, 2.58, 8.443], [9.319, 7.79, 4.08], [11.712, 10.549, 5.819], [0.122, 4.438, 1.424], [2.177, 9.577, 3.927], [2.066, 9.527, 11.226], [5.592, 8.383, 11.451], [4.841, 2.683, 11.671], [7.968, 9.251, 6.615], [3.068, 5.531, 11.403], [9.009, 7.37, 9.677], [3.894, 9.461, 0.397], [2.436, 4.764, 1.29], [11.203, 11.258, 3.554], [11.082, 7.704, 8.591], [0.822, 4.746, 8.269], [4.671, 3.896, 8.295], [5.224, 0.446, 11.146], [1.539, 1.81, 10.314], [7.887, 10.924, 1.604], [2.701, 3.704, 7.112], [12.033, 3.595, 5.485], [3.288, 3.487, 10.205], [2.945, 0.849, 1.722], [1.991, 1.507, 6.667], [7.272, 6.581, 3.721], [5.569, 11.773, 7.179], [11.54, 11.636, 7.936], [8.007, 6.049, 8.079], [10.183, 0.782, 2.341], [5.345, 6.122, 10.879], [10.669, 10.019, 11.66], [2.187, 6.591, 2.695], [0.525, 10.752, 0.179], [5.734, 9.632, 6.223], [7.555, 0.501, 7.847]]}}, "notes_on_the_results": {"known_limit": "A later test found that the cells of amorphous Si₆₄H₂₄C₁₂ at 2.079 g/cm³ (a packing of 92) have partly unmixed. On average, Si is 92% of the atoms in a cell's richer half and 42% in the other, where a random mix would give about 71% and 57%. The means over the cells may therefore depend on their size, and needn't be a uniform film's. "}, "run_times": ["melt and quenches on learned NEPs in LAMMPS, and an anneal on PET-MAD-S 1.6, 6 runs (116 to 117 atoms): 2,950 to 6,928 s each on 4 vCPUs (AMD EPYC, Intel Xeon).", "r²SCAN+rVV10 relaxation in VASP, 6 runs (116 to 117 atoms): 490 to 1,920 s each on 16 vCPUs (AMD EPYC, Intel Xeon).", "r²SCAN response to a field in VASP, 2 runs (117 atoms): 2,013 to 3,257 s each on 16 vCPUs (AMD EPYC).", "r²SCAN+rVV10 force constants in VASP, 2 runs (117 atoms): 991 to 1,248 s each on 16 vCPUs (AMD EPYC).", "r²SCAN+rVV10 elastic constants in VASP, 6 runs (116 to 117 atoms): 1,071 to 1,768 s each on 16 vCPUs (AMD EPYC).", "HSE06 levels in VASP, 4 runs (116 to 117 atoms): 95 to 180 s each on 16 vCPUs (AMD EPYC, Intel Xeon).", "r²SCAN optical spectrum in VASP, 4 runs (116 to 117 atoms): 366 to 781 s each on 16 vCPUs (AMD EPYC, Intel Xeon).", "r²SCAN response to a field in VASP, with no result, 2 runs: 57 to 100 s each on 16 vCPUs (AMD EPYC, Intel Xeon)."]}